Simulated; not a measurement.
{"formula": "CaWO4", "space_group": "I4_1/amd", "property": "band gap", "method": {"name": "HSE06, without phonons or spin–orbit coupling, but for the values that name the coupling", "program": "dft"}, "notes": ["The change that spin–orbit coupling makes to the gap is from HSE06 made self-consistent with it."], "caution": "The crystal's structure or ground state is in some doubt; see the notes after the results.", "values": {"band_gap_eV": 6.03, "gap_type": "direct", "valence_top_at": "Γ", "conduction_bottom_at": "Γ", "least_direct_gap_eV": 6.03, "band_gap_with_spin_orbit_eV": 6.02, "least_direct_gap_with_spin_orbit_eV": 6.02}, "structure": {"origin_choice": 2, "cell": {"a": 7.367, "c": 6.648}, "sites": [["Ca", "4a", 0, 0.75, 0.125], ["W", "4b", 0, 0.25, 0.375], ["O", "16h", 0, 0.06, 0.2103]], "relaxed_in": "r²SCAN", "starting_structure": "a guess, made by putting other elements into a known structure and scaling its cell"}, "ground_state": {"method": "r²SCAN", "program": "dft", "energy_above_hull_meV_per_atom": 55, "band_gap_eV": 4.92, "band_gap_with_spin_orbit_eV": 4.91, "magnetic_order": "none"}, "notes_on_the_results": {"notes": ["The remaining notes are on the crystal's structure and ground state.", "The crystal lies 55 meV per atom above another structure of this formula, a measured one (COD 9009627) in space group I4_1/a."], "on_the_method": {"known_error": "In our tests on 35 oxides of early transition metals to which it gave over 4 eV, HSE06's gap was always wider than the measured one, mostly an edge of absorption, by 1.0 eV on average."}}, "run_times": {"this_property": ["HSE06 single point with band energies (12 atoms, 3×3×3 k-mesh, bands at 4 k-points): 12 s on 16 vCPUs (AMD EPYC).", "HSE06 single point (12 atoms, 3×3×3 k-mesh): 7 s on 16 vCPUs (AMD EPYC).", "HSE06+SOC single point (12 atoms, 3×3×3 k-mesh): 30 s on 16 vCPUs (AMD EPYC).", "Together these used 13 vCPU-minutes."]}}